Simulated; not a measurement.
{"material": "amorphous SiO₂/largely crystalline HfO₂ with an oxide layer of 75% W and 25% Lu", "family": "dipole layers between amorphous silica and largely crystalline hafnia", "design": {"dopant": "Lu", "codopant": "W", "share": 75}, "added_cations_1e14_per_cm2": {"Lu": 1.81, "W": 5.44}, "method": "Learned potentials made this structure. NEP89 quenched the two films, and PET-MAD relaxed them, and then, with every mass set to 25 u, melted the middle of the stack at 5000 K, held it at 3200 K for 4.5 ps, cooled it to 1400 K in 9 ps and then to 100 K, and relaxed it. r²SCAN at 500 eV (PAW, Γ point, dipole correction) then relaxed it for up to 12 steps, towards 0.12 eV/Å. Atoms tagged 0 stayed where the potentials put them, and those tagged 2 moved as one body. The undoped stacks' and crystalline oxides' values were calculated beforehand in the DFT code, with the same PAW files. A threshold shift is the vacuum step of a blank, which is the same stack with a layer of HfO₂, less this stack's.", "check_against_measurements": "This method missed its check: for six elements, differences between mean shifts were 0.32 V off, where 0.25 was allowed and predicting no change gives 0.44. That supports a large change's direction, and not its size. The other quantities are unchecked. No measured shift was compared for Lu. No measured shift was compared for W.", "limits": "There is no silicon channel, gate metal or fixed charge, and the layer was put at the interface by hand. The potentials have no explicit long-range electrostatics. PET-MAD's energies favour large dipoles more than r²SCAN's do, so it probably exaggerates differences between layers. The slab's free faces can set its gap. The melt's height is fixed by an assumed volume for each oxide, which the added thickness mostly repeats.", "note": "This is one small glass. Its step scatters from glass to glass by 0.6 to 1.2 V, depending on the layer, so only the mean of many is a prediction. A state's shares are as the DFT code divides it among the atoms, and another division would give other shares.", "zero_of_the_shifts": "The blank only adds HfO₂ to HfO₂, which should shift nothing, yet its vacuum step lies 0.26 ± 0.05 V from that of the stack with no layer, for an unknown cause. So the zero of these shifts is unsure by about that much, and those from the blank were mostly more negative than the measured ones. This layer's mean shift is negative from the blank and positive from the stack with no layer, so the calculation doesn't show which way it moves a threshold.", "threshold_shift_of_all_cells_V": {"mean": -0.038, "standard_error": 0.074, "cells": 126, "mean_from_the_stack_with_no_layer": 0.243}, "r2SCAN": {"vacuum_step_hafnia_less_silica_eV": -0.844, "slab_gap_eV": 2.222, "highest_filled_state_shares": {"O": 0.95, "Si": 0.0, "Hf": 0.04, "Lu": 0.0, "W": 0.0}, "lowest_empty_state_shares": {"O": 0.37, "Si": 0.02, "Hf": 0.0, "Lu": 0.0, "W": 0.6}, "threshold_shift_V": -1.1, "largest_force_left_eV_per_angstrom": 0.095, "dopants": {"Lu": {"effective_coordination_number": 5.64, "oxygen_bond_angstrom": 2.209, "share_of_its_oxygens_on_Si": 0.25, "share_of_its_oxygens_on_Hf": 0.58}, "W": {"effective_coordination_number": 4.3, "oxygen_bond_angstrom": 1.822, "share_of_its_oxygens_on_Si": 0.33, "share_of_its_oxygens_on_Hf": 0.37}}, "Si_O_Si_bridges": 41, "oxygens_on_one_Si": 14, "O_O_bonds": 0}, "structure_from_the_learned_potentials": {"cell_angstrom": [10.5, 10.5, 31.0], "elements": "O O O O O Si Si O Si Si Si Si O O O O O O Si O O O Si O Si Si O Si Si O O O O O O Si O O O O Si O O O O Si Si Si O O O Si Si Si O O O O O O O Si O O O Si O O Si Si O O Hf Hf O Hf Hf O Hf O O O O O Hf O O O O Hf O O Hf Hf Hf Hf Hf O Hf O O Hf Hf O O O O O O O O Hf O O Hf O Hf O O O O O Hf O O Hf O O O O O Hf O O O O Hf O Hf O O O Hf O O O O O O Lu O O W O W O O W W O W O O O O O Lu O O W O O O", "tags": "11100010101011010011110001001100010111001110101101010011110111000111000021212112221112111112212111112221211122222222222121111112212221112112122211111111111111111111111111111", "positions_angstrom": [[7.172, 0.627, 9.894], [1.321, 7.664, 10.237], [9.081, 10.124, 15.081], [3.056, 2.138, 5.62], [9.836, 2.84, 7.913], [6.588, 8.017, 8.87], [3.102, 6.93, 14.43], [6.633, 6.939, 7.666], [2.775, 8.229, 9.7], [5.746, 5.693, 7.178], [8.199, 2.437, 12.525], [9.728, 3.36, 6.359], [9.409, 10.095, 10.816], [2.426, 8.265, 16.86], [7.892, 8.933, 8.715], [4.898, 0.25, 11.151], [4.562, 0.267, 6.788], [6.863, 2.815, 7.853], [8.574, 5.316, 11.717], [2.072, 1.365, 15.17], [7.458, 6.371, 12.334], [6.266, 7.364, 10.284], [1.737, 2.535, 6.454], [1.404, 1.349, 7.53], [3.181, 6.99, 7.033], [0.915, 6.071, 10.373], [0.522, 5.616, 8.862], [4.098, 9.515, 7.654], [5.343, 9.617, 17.051], [5.586, 1.812, 21.678], [2.936, 9.624, 8.806], [5.341, 8.984, 8.543], [10.031, 4.957, 6.484], [3.18, 8.475, 13.862], [1.696, 6.51, 6.632], [10.271, 0.929, 11.25], [3.594, 8.463, 11.106], [9.122, 4.45, 18.222], [3.284, 7.019, 8.668], [5.412, 4.876, 8.539], [6.418, 5.984, 11.08], [0.688, 1.433, 10.006], [8.339, 4.062, 12.791], [1.871, 3.975, 7.222], [3.443, 3.439, 12.51], [6.883, 3.196, 6.258], [3.672, 7.22, 17.259], [1.204, 4.921, 15.289], [3.531, 8.483, 6.532], [0.838, 4.738, 16.86], [0.426, 2.668, 5.498], [3.53, 5.0, 11.972], [5.512, 3.273, 8.653], [0.095, 1.511, 8.486], [10.082, 5.765, 11.32], [7.584, 4.977, 10.43], [2.223, 5.305, 11.029], [2.484, 3.914, 14.927], [6.562, 4.777, 6.129], [4.988, 5.268, 11.288], [9.182, 2.146, 11.306], [8.457, 10.238, 9.476], [9.449, 0.382, 8.388], [4.343, 6.039, 6.453], [8.344, 2.953, 5.651], [6.059, 1.316, 10.837], [5.488, 2.655, 10.13], [1.718, 0.181, 17.648], [0.892, 5.282, 7.324], [4.426, 1.811, 6.411], [4.299, 2.592, 7.834], [5.72, 2.302, 5.563], [7.344, 1.9, 25.072], [0.324, 2.928, 21.376], [2.091, 0.757, 25.491], [0.345, 8.229, 21.317], [3.843, 1.907, 25.071], [5.603, 9.563, 21.842], [9.158, 5.604, 20.124], [2.088, 6.01, 25.499], [0.34, 3.16, 23.493], [9.091, 8.45, 25.44], [10.151, 2.346, 16.319], [9.111, 7.057, 21.608], [3.804, 2.876, 21.355], [5.595, 0.756, 25.494], [0.262, 9.638, 19.906], [5.375, 7.081, 21.162], [1.957, 1.819, 21.394], [7.342, 2.811, 21.387], [7.322, 1.455, 19.882], [0.338, 5.686, 23.684], [3.838, 7.16, 25.069], [5.575, 0.356, 20.094], [9.091, 9.818, 23.962], [0.015, 0.96, 14.625], [8.98, 0.234, 20.07], [5.73, 4.338, 21.83], [2.092, 5.572, 20.042], [0.949, 9.669, 15.076], [9.088, 6.008, 25.502], [0.34, 1.903, 25.072], [5.592, 9.821, 23.966], [3.944, 1.579, 19.832], [5.59, 6.012, 25.498], [2.073, 9.559, 21.843], [7.347, 9.428, 19.887], [1.98, 4.354, 21.837], [7.343, 0.435, 23.674], [5.59, 3.199, 25.446], [9.092, 3.195, 25.454], [2.09, 9.824, 23.963], [2.087, 8.452, 25.435], [0.34, 8.412, 23.482], [7.341, 7.157, 25.071], [0.34, 0.438, 23.676], [9.09, 4.567, 23.979], [7.35, 3.158, 23.493], [5.587, 8.453, 25.441], [3.855, 9.502, 19.824], [3.841, 8.412, 23.483], [10.34, 1.866, 19.243], [5.66, 5.405, 20.083], [2.28, 7.07, 21.329], [4.905, 8.174, 17.665], [7.332, 8.104, 21.322], [0.321, 6.714, 19.817], [7.345, 8.407, 23.484], [3.84, 5.685, 23.686], [7.697, 5.341, 16.179], [3.844, 0.438, 23.678], [5.591, 4.573, 23.976], [2.092, 3.198, 25.446], [9.139, 7.835, 16.863], [9.13, 4.322, 21.719], [7.297, 2.842, 16.807], [0.339, 7.159, 25.068], [8.887, 10.432, 17.918], [3.827, 8.386, 21.426], [9.089, 0.752, 25.492], [7.436, 6.6, 19.793], [7.342, 5.684, 23.685], [2.088, 4.571, 23.975], [3.842, 3.16, 23.489], [6.66, 9.236, 16.167], [3.559, 0.7, 13.259], [2.019, 2.68, 17.919], [0.585, 4.185, 19.685], [3.999, 6.631, 15.767], [2.152, 0.31, 19.875], [8.749, 1.922, 13.954], [3.84, 4.434, 20.061], [2.312, 9.955, 16.199], [5.655, 0.247, 18.077], [3.323, 2.446, 14.138], [5.674, 9.15, 13.126], [1.613, 6.437, 14.853], [8.451, 9.371, 16.582], [0.378, 3.117, 17.911], [4.828, 2.525, 14.885], [7.3, 4.377, 17.63], [7.249, 4.09, 19.76], [9.054, 9.542, 21.817], [6.728, 1.871, 12.226], [4.158, 10.139, 16.006], [3.16, 6.372, 18.495], [8.72, 3.774, 15.117], [9.178, 1.735, 21.57], [3.597, 5.987, 13.231], [4.166, 9.599, 12.52], [10.49, 4.44, 14.382], [0.48, 0.809, 12.686], [5.662, 5.065, 18.028]]}, "structure_after_r2SCAN": {"cell_angstrom": [10.5, 10.5, 31.0], "elements": "O O O O O Si Si O Si Si Si Si O O O O O O Si O O O Si O Si Si O Si Si O O O O O O Si O O O O Si O O O O Si Si Si O O O Si Si Si O O O O O O O Si O O O Si O O Si Si O O Hf Hf O Hf Hf O Hf O O O O O Hf O O O O Hf O O Hf Hf Hf Hf Hf O Hf O O Hf Hf O O O O O O O O Hf O O Hf O Hf O O O O O Hf O O Hf O O O O O Hf O O O O Hf O Hf O O O Hf O O O O O O Lu O O W O W O O W W O W O O O O O Lu O O W O O O", "tags": "11100010101011010011110001001100010111001110101101010011110111000111000021212112221112111112212111112221211122222222222121111112212221112112122211111111111111111111111111111", "positions_angstrom": [[7.174, 0.643, 9.881], [1.32, 7.688, 10.219], [9.087, 10.21, 14.988], [3.056, 2.138, 5.62], [9.836, 2.84, 7.913], [6.588, 8.017, 8.87], [3.098, 7.04, 14.366], [6.633, 6.939, 7.666], [2.785, 8.238, 9.704], [5.746, 5.693, 7.178], [8.182, 2.487, 12.527], [9.728, 3.36, 6.359], [9.4, 10.124, 10.822], [2.439, 8.418, 16.838], [7.892, 8.933, 8.715], [4.882, 0.287, 11.091], [4.562, 0.267, 6.788], [6.863, 2.815, 7.853], [8.592, 5.359, 11.692], [2.098, 1.494, 15.113], [7.494, 6.428, 12.309], [6.256, 7.392, 10.287], [1.737, 2.535, 6.454], [1.404, 1.349, 7.53], [3.181, 6.99, 7.033], [0.931, 6.095, 10.362], [0.522, 5.616, 8.862], [4.098, 9.515, 7.654], [5.377, 9.748, 17.002], [5.585, 2.042, 21.617], [2.936, 9.624, 8.806], [5.341, 8.984, 8.543], [10.031, 4.957, 6.484], [3.159, 8.579, 13.802], [1.696, 6.51, 6.632], [10.252, 0.967, 11.252], [3.597, 8.502, 11.1], [9.097, 4.636, 18.18], [3.284, 7.019, 8.668], [5.412, 4.876, 8.539], [6.442, 6.018, 11.076], [0.674, 1.46, 10.007], [8.32, 4.117, 12.76], [1.871, 3.975, 7.222], [3.468, 3.51, 12.492], [6.883, 3.196, 6.258], [3.687, 7.368, 17.205], [1.215, 5.018, 15.157], [3.531, 8.483, 6.532], [0.704, 4.897, 16.691], [0.426, 2.668, 5.498], [3.556, 5.065, 11.957], [5.512, 3.273, 8.653], [0.095, 1.511, 8.486], [10.102, 5.797, 11.309], [7.605, 5.027, 10.402], [2.25, 5.346, 11.005], [2.552, 4.052, 14.912], [6.562, 4.777, 6.129], [5.023, 5.295, 11.286], [9.163, 2.182, 11.308], [8.454, 10.243, 9.478], [9.449, 0.382, 8.388], [4.343, 6.039, 6.453], [8.344, 2.953, 5.651], [6.066, 1.336, 10.828], [5.506, 2.686, 10.134], [1.792, 0.386, 17.613], [0.892, 5.282, 7.324], [4.426, 1.811, 6.411], [4.299, 2.592, 7.834], [5.72, 2.302, 5.563], [7.332, 2.164, 25.006], [0.319, 3.185, 21.352], [2.079, 1.02, 25.426], [0.338, 8.469, 21.255], [3.831, 2.17, 25.006], [5.594, 9.807, 21.767], [9.138, 5.853, 20.067], [2.076, 6.274, 25.434], [0.329, 3.423, 23.427], [9.079, 8.713, 25.375], [10.168, 2.476, 16.258], [9.095, 7.308, 21.536], [3.814, 3.105, 21.298], [5.584, 1.02, 25.429], [0.257, 9.859, 19.84], [5.353, 7.313, 21.094], [1.946, 2.084, 21.32], [7.33, 3.049, 21.319], [7.316, 1.682, 19.814], [0.327, 5.949, 23.619], [3.827, 7.424, 25.004], [5.568, 0.588, 20.018], [9.08, 10.081, 23.897], [0.009, 1.078, 14.617], [8.966, 0.451, 19.991], [5.722, 4.58, 21.758], [2.07, 5.794, 20.001], [0.961, 9.816, 15.092], [9.077, 6.272, 25.437], [0.328, 2.166, 25.007], [5.58, 10.085, 23.901], [3.948, 1.818, 19.766], [5.579, 6.276, 25.433], [2.069, 9.814, 21.773], [7.341, 9.641, 19.816], [1.951, 4.626, 21.778], [7.332, 0.698, 23.609], [5.578, 3.462, 25.381], [9.08, 3.458, 25.389], [2.078, 10.087, 23.897], [2.076, 8.715, 25.37], [0.328, 8.675, 23.417], [7.33, 7.421, 25.006], [0.328, 0.702, 23.611], [9.079, 4.831, 23.914], [7.338, 3.421, 23.428], [5.575, 8.716, 25.376], [3.852, 9.726, 19.75], [3.83, 8.676, 23.418], [10.324, 2.027, 19.095], [5.627, 5.64, 20.011], [2.272, 7.324, 21.243], [4.922, 8.314, 17.624], [7.306, 8.34, 21.263], [0.307, 6.935, 19.763], [7.334, 8.67, 23.419], [3.828, 5.948, 23.621], [7.732, 5.496, 16.093], [3.832, 0.702, 23.613], [5.579, 4.836, 23.911], [2.081, 3.461, 25.381], [9.201, 7.951, 16.805], [9.11, 4.575, 21.654], [7.282, 3.016, 16.763], [0.327, 7.423, 25.003], [8.898, 10.56, 17.835], [3.82, 8.631, 21.368], [9.078, 1.015, 25.427], [7.414, 6.822, 19.737], [7.331, 5.948, 23.62], [2.076, 4.834, 23.91], [3.831, 3.424, 23.424], [6.69, 9.324, 16.13], [3.622, 0.788, 13.244], [2.02, 2.951, 17.851], [0.567, 4.392, 19.615], [3.988, 6.775, 15.712], [2.149, 0.538, 19.834], [8.741, 2.029, 13.964], [3.822, 4.657, 20.016], [2.348, 10.103, 16.178], [5.669, 0.412, 17.997], [3.356, 2.556, 14.136], [5.681, 9.224, 13.096], [1.601, 6.544, 14.743], [8.486, 9.474, 16.515], [0.361, 3.317, 17.861], [4.855, 2.625, 14.897], [7.29, 4.565, 17.562], [7.199, 4.308, 19.674], [9.041, 9.795, 21.746], [6.726, 1.882, 12.225], [4.192, 10.238, 15.94], [3.165, 6.531, 18.439], [8.802, 3.916, 15.096], [9.188, 1.988, 21.465], [3.626, 6.085, 13.186], [4.172, 9.68, 12.501], [10.57, 4.461, 14.193], [0.474, 0.877, 12.679], [5.663, 5.291, 17.937]]}, "run_times": ["melt and quench of 2 cells with the learned potential PET-MAD, 64 runs (173 atoms): 2,756 to 6,761 s each on 4 vCPUs (AMD EPYC, Intel Xeon).", "r²SCAN relaxation, 127 runs (173 atoms): 136 to 1,190 s each on 16 vCPUs (AMD EPYC, Intel Xeon).", "HSE06 single point, 4 runs (173 atoms): 491 to 932 s each on 16 vCPUs (AMD EPYC, Intel Xeon)."]}